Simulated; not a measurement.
{"formula": "Cs3CeSc2Te6", "space_group": "C2/m", "property": "refractive index and optical absorption", "method": {"name": "r²SCAN+rVV10 by independent particles, moved to HSE06's gap, without excitons, local fields, phonons or spin–orbit coupling", "program": "dft", "known_error": "We have no test on magnets, and in our tests on 54 other crystals with direct gaps over 1.2 eV, it missed the refractive index measured below the gap by 3% on average."}, "notes": ["Spin–orbit coupling, which is left out, splits a partly filled f shell, and may change the gap and this spectrum markedly.", "The onsets share the error of HSE06's gap. We have no test on such magnets, and in our tests on 44 magnetic insulators of 3d metals HSE06 missed the measured gap by 0.7 eV on average.", "The remaining notes are on the crystal's structure and ground state.", "r²SCAN leaves the 4f electron of trivalent Ce at the Fermi level, which can make an insulator a metal. A partly filled 4f shell has several states in r²SCAN, and a calculation can end in one that is up to 0.1 eV per atom above the lowest.", "Beside the open 4f shell of trivalent Ce, Eu or Yb, the gap in r²SCAN+rVV10 usually opens at the 4f levels, and was 4 to 8 times too narrow in our tests on five oxides.", "r²SCAN+rVV10 can choose the wrong magnetic order, or give one to a crystal that really has none."], "caution": "Some of these results are doubtful; see the notes after them.", "structure": {"cell": {"a": 7.698, "b": 13.328, "c": 9.181, "beta": 106.27}, "sites": [["Cs", "2a", 0, 0, 0], ["Cs", "4g", 0, 0.3406, 0], ["Ce", "2d", 0, 0.5, 0.5], ["Sc", "4h", 0, 0.1674, 0.5], ["Te", "4i", 0.2075, 0, 0.6842], ["Te", "8j", 0.2396, 0.323, 0.6876]], "relaxed_in": "r²SCAN+rVV10", "starting_structure": "a calculated one from the Alexandria database"}, "values": {"refractive_index_at_long_wavelengths": 2.42, "electronic_permittivity": 5.87, "refractive_index_at_589_nm": 2.64, "refractive_index_at_589_nm_by_polarisation": {"perpendicular to the ab plane": 2.5, "at 14° from b": 2.7, "at 14° from a": 2.7}, "birefringence_at_long_wavelengths": 0.127, "birefringence_at_589_nm": 0.207, "abbe_number": null, "onset_of_direct_absorption_at_1_per_μm_eV": 2.99, "onset_above_band_gap_eV": 1.2, "onset_of_direct_absorption_at_10_per_μm_eV": 3.21, "direct_absorption_at_589_nm_per_μm": 0.3, "efficiency_of_an_ideal_solar_cell_0.5_μm_thick_by_direct_absorption_percent": 6.1}, "ground_state": {"method": "r²SCAN+rVV10", "program": "dft", "energy_above_hull_meV_per_atom": 15, "magnetic_order": "antiferromagnetic", "kind_of_order_is_decided_in_this_method": false}, "notes_on_the_results": {"notes": ["Every transition is moved up by 1.15 eV, which makes the least direct gap 1.90 eV, as in HSE06. The band gap in HSE06 is 1.79 eV, and without phonons nothing is absorbed between the two.", "The transition across r²SCAN+rVV10's least direct gap is forbidden or nearly so: its Kane energy 2|p|²/m is under 0.01 eV. The first transition at that point whose mean Kane energy is 1 eV or more lies 1.46 eV higher.", "Direct absorption that is under 1 per μm, but can still matter in a thick piece, begins at the least direct gap of 1.90 eV.", "Some polarisation reaches 1 per μm at 2.96 eV, and at 3.17 eV all of them do, a spread of 0.21 eV. The first polarisation lies at 36° from b and the last perpendicular to the ab plane, 88° apart.", "Up to 9 eV, the mean ε₂, smoothed by 0.1 eV, has peaks of 8.8 at 3.6 eV, 7.3 at 5.2 eV and 7.3 at 7.1 eV.", "Light of 589 nm lies above the direct gap, so the index there is the real part of a complex one, which we haven't tested and which can change fast with the wavelength. The mean index rises by 0.1951 from 656 to 486 nm, for an Abbe number of 8.4, which doesn't count, since the crystal absorbs at or near those wavelengths.", "Sunlight (AM1.5G) offers 19.8 mA/cm² above the band gap of 1.79 eV, of which a film 500 nm thick on a mirror, with no reflection at its front, absorbs 4.6 by direct transitions. With only the radiative loss of a perfect absorber with that gap, a film's efficiency would be 6.1%. That is as uncertain as the absorption near the edge.", "The shift exceeds the gap that it corrects, so the strength of the absorption near the edge is uncertain. Where that absorption is strong, the index is uncertain too, even at long wavelengths. In a magnet one shift for all transitions is crude, and those within an ion's own shell, which colour many such crystals, are missing. If p, d or f levels of Te form a band edge, spin–orbit coupling mixes them, which can brighten a weak or forbidden transition, though not one that parity forbids, and can shrink the spread between polarisations. r²SCAN+rVV10 misplaces the f levels of Ce, so the transitions from or to them are unreliable.", "The remaining notes are on the crystal's structure and ground state.", "The magnetic order is undecided, since the lowest states are too close to rank with confidence. The spins lie 7.7 Å or more apart and hardly couple, so they would be paramagnetic at all but the lowest temperatures."]}, "run_times": {"this_property": ["HSE06 single point with band energies, 2 runs (24 atoms, 8 k-points, bands at 4 k-points, spin-polarised): 17 to 23 min each on 32 vCPUs (Intel Xeon).", "PBEsol+U single point, 2 runs (24 atoms, 4 k-points, spin-polarised): 41 s to 2.4 min each on 4 vCPUs (Intel Xeon).", "PBEsol+U search for the lowest filling of the orbitals (24 atoms, 4 k-points, spin-polarised, light settings): 4.2 min on 4 vCPUs (Intel Xeon).", "r²SCAN+rVV10 single point with independent-particle optics, 2 runs (24 atoms, 64 k-points, spin-polarised): 7.3 min (1 k-point for the optics, 85 empty bands) and 3.2 h (196 empty bands, k·p interpolation between the k-points) on 16 vCPUs (Intel Xeon).", "Together these used 76 vCPU-hours."]}}